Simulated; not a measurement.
{"formula": "Zn(N3)2", "space_group": "P2_1/c", "property": "vacancy", "of": {"defect": "N vacancy", "site": ["N", "4e", 0.1965, 0.74, 0.6392], "charge": 0}, "method": {"name": "r²SCAN+rVV10 supercell, relaxed in a fixed cell", "program": "dft", "known_error": "In 25 pure metals the vacancy's energy was 0.3 eV from the measured one on average and up to 1.1 eV off, and five vacancies other than O's in compounds with a gap were 0.2 to 1.1 eV too low; no alloy or metallic compound was checked, and of magnetic compounds only two oxides, whose O vacancies were 0.3 and 0.9 eV too high."}, "notes": ["It is in a supercell of 140 atoms that repeats every 10.2 Å.", "Only the neutral defect was calculated, though in a crystal with a gap a charged one may cost less.", "An element's sites are numbered in the order in which the structure lists them.", "The remaining notes are on the crystal's structure and ground state.", "r²SCAN makes azides too stable beside N₂. So an azide can seem stable though the real one would release energy by giving off N₂.", "The gap in r²SCAN+rVV10 is typically 20 to 30% too narrow, by our tests."], "caution": "Some of these results are doubtful; see the notes after them.", "structure": {"cell": {"a": 3.433, "b": 16.053, "c": 7.275, "beta": 111.31}, "sites": [["Zn", "4e", 0.0558, 0.0847, 0.1026], ["N", "4e", 0.1604, 0.5378, 0.6741], ["N", "4e", 0.1965, 0.74, 0.6392], ["N", "4e", 0.2962, 0.7016, 0.2324], ["N", "4e", 0.3633, 0.0961, 0.5355], ["N", "4e", 0.3938, 0.6386, 0.3318], ["N", "4e", 0.4065, 0.5677, 0.8233]], "relaxed_in": "r²SCAN+rVV10", "starting_structure": "a calculated one from the Materials Project"}, "values": {"formation_energy_with_its_atom_put_in_its_element_eV": 0.27, "the_same_with_no_atom_moved_eV": 0.43, "element_as": "N₂ molecules", "change_of_net_moment_muB": 1.0}, "ground_state": {"method": "r²SCAN+rVV10", "program": "dft", "energy_above_hull_meV_per_atom": 405, "magnetic_order": "none"}, "notes_on_the_results": {"notes": ["Of the sites that DFT relaxed, the cheapest is N2.", "Relaxing moves the nearest atom, N, by 0.05 Å inwards.", "The crystal's gap in r²SCAN+rVV10 is 3.85 eV, and the vacancy leaves 1.0 electrons in it, about 2.2 eV above the valence band.", "A learned potential (PET-OMat) gave DFT its first guesses, and looked for other minima only at other sites. Also relaxed: N4 from the undistorted crystal, 0.01 eV higher (its largest move is N's 0.32 Å and its highest filled level lies about 2.3 eV above the valence band); N6 from the undistorted crystal, 0.01 eV higher (its largest move is N's 0.92 Å, its shortest new contact is N–N at 1.16 Å and its highest filled level lies about 2.4 eV above the valence band); N4 from its first guess, 0.04 eV higher (its largest move is Zn's 1.00 Å, its shortest new contact is N–Zn at 2.13 Å and its highest filled level lies about 1.7 eV above the valence band); N6 from its first guess, 0.04 eV higher; N1 from its first guess, 0.04 eV higher; N5 from the undistorted crystal, 0.18 eV higher; N1 from the undistorted crystal, 0.43 eV higher. N3 doesn't count, since on relaxing a neighbour moves into the vacancy.", "The crystal lies above a mixture that has elemental N, so N's chemical potential in it may be above the element's, which would raise the energy by as much."]}, "run_times": {"this_property": ["The learned potential PET-OMat, relaxations of a supercell with a vacancy (139 atoms, 6 defect positions): 8.3 min on 16 vCPUs (AMD EPYC).", "r²SCAN+rVV10 relaxation in a fixed cell, 23 runs (4 k-points): from 42 s (139 atoms, spin-polarised, 5 steps) to 5.5 min (139 atoms, 17 steps) on 16 vCPUs, summing to 53 min.", "r²SCAN+rVV10 single point, 37 runs: from 24 s (139 atoms, 4 k-points, spin-polarised) to 4.8 min (139 atoms, 12 k-points, spin-polarised) on 16 vCPUs, summing to 48 min.", "r²SCAN+rVV10 single point, 2 runs (28 atoms): 8 s (20 k-points) and 18 s (60 k-points) on 4 vCPUs (Intel Xeon).", "Together these used 29 vCPU-hours.", "Its runs, timed or not, include those on the perfect crystal, but not any shared ones behind its element's energy."]}}